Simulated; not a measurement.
{"material": "amorphous SiO₂/largely crystalline HfO₂ with an oxide layer of 50% Nb and 50% P", "family": "dipole layers between amorphous silica and largely crystalline hafnia", "design": {"dopant": "P", "codopant": "Nb", "share": 50}, "added_cations_1e14_per_cm2": {"Nb": 3.63, "P": 3.63}, "method": "Learned potentials made this structure. NEP89 quenched the two films, and PET-MAD relaxed them, and then, with every mass set to 25 u, melted the middle of the stack at 5000 K, held it at 3200 K for 4.5 ps, cooled it to 1400 K in 9 ps and then to 100 K, and relaxed it. r²SCAN at 500 eV (PAW, Γ point, dipole correction) then relaxed it for up to 12 steps, towards 0.12 eV/Å. Atoms tagged 0 stayed where the potentials put them, and those tagged 2 moved as one body. The undoped stacks' and crystalline oxides' values were calculated beforehand in the DFT code, with the same PAW files. A threshold shift is the vacuum step of a blank, which is the same stack with a layer of HfO₂, less this stack's. In trials with P alone, no chain of bonds joined the silica to the hafnia in 3 of 16 cells. The shift of such a cell is that of two separate faces with the oxide between them, and not of a bonded gate stack.", "check_against_measurements": "This method missed its check: for six elements, differences between mean shifts were 0.32 V off, where 0.25 was allowed and predicting no change gives 0.44. That supports a large change's direction, and not its size. The other quantities are unchecked. No measured shift was compared for Nb. No measured shift was compared for P.", "limits": "There is no silicon channel, gate metal or fixed charge, and the layer was put at the interface by hand. The potentials have no explicit long-range electrostatics. PET-MAD's energies favour large dipoles more than r²SCAN's do, so it probably exaggerates differences between layers. The slab's free faces can set its gap. The melt's height is fixed by an assumed volume for each oxide, which the added thickness mostly repeats.", "note": "This is one small glass. Its step scatters from glass to glass by 0.6 to 1.2 V, depending on the layer, so only the mean of many is a prediction. A state's shares are as the DFT code divides it among the atoms, and another division would give other shares.", "zero_of_the_shifts": "The blank only adds HfO₂ to HfO₂, which should shift nothing, yet its vacuum step lies 0.26 ± 0.05 V from that of the stack with no layer, for an unknown cause. So the zero of these shifts is unsure by about that much, and those from the blank were mostly more negative than the measured ones.", "threshold_shift_of_all_cells_V": {"mean": -0.368, "standard_error": 0.099, "cells": 125, "mean_from_the_stack_with_no_layer": -0.098}, "r2SCAN": {"vacuum_step_hafnia_less_silica_eV": -0.402, "slab_gap_eV": 2.747, "highest_filled_state_shares": {"Si": 0.0, "O": 0.94, "Hf": 0.06, "P": 0.0, "Nb": 0.0}, "lowest_empty_state_shares": {"Si": 0.0, "O": 0.31, "Hf": 0.01, "P": 0.01, "Nb": 0.67}, "threshold_shift_V": -1.451, "largest_force_left_eV_per_angstrom": 0.11, "dopants": {"Nb": {"effective_coordination_number": 4.41, "oxygen_bond_angstrom": 1.919, "share_of_its_oxygens_on_Si": 0.0, "share_of_its_oxygens_on_Hf": 0.47}, "P": {"effective_coordination_number": 3.93, "oxygen_bond_angstrom": 1.537, "share_of_its_oxygens_on_Si": 0.12, "share_of_its_oxygens_on_Hf": 0.38}}, "Si_O_Si_bridges": 47, "oxygens_on_one_Si": 2, "O_O_bonds": 0}, "structure_from_the_learned_potentials": {"cell_angstrom": [10.5, 10.5, 30.0], "elements": "Si Si Si O O O O O Si O O O O O O O O O Si O Si O O O Si O O O O O Si O Si O O Si Si O Si Si Si O O O Si O O O Si O O Si O Si Si O O O O O O O O Si O O O Si Si O Si Si Hf O O Hf Hf O Hf O O O O O O Hf O Hf O Hf Hf O O Hf Hf O O O O Hf O O Hf O O O O Hf Hf Hf O Hf O O O O O Hf O O O O O Hf O Hf Hf O Hf O O O Hf O Hf O O O O O Hf O O O P O O O O Nb P P P O O O O O O O Nb O O O O O O O O Nb Nb O", "tags": "1010001100100101101101001010101101011000111101100110110100011001010110001221222122211212222212121222111211211122111121211121212211112222212111211111111111111111111111111111", "positions_angstrom": [[4.921, 8.059, 11.275], [5.356, 6.507, 5.81], [5.49, 1.67, 9.148], [4.18, 5.397, 5.649], [1.628, 4.806, 5.578], [1.114, 8.47, 7.744], [4.611, 2.514, 10.225], [4.718, 3.941, 12.412], [8.049, 5.33, 6.022], [6.78, 2.412, 8.475], [0.069, 1.446, 12.333], [6.089, 2.103, 5.958], [2.906, 4.525, 7.873], [2.828, 2.071, 12.271], [0.042, 10.028, 5.946], [8.39, 2.967, 12.048], [5.059, 6.627, 12.044], [6.75, 5.894, 5.217], [2.847, 5.612, 9.069], [5.797, 9.22, 11.99], [1.043, 8.726, 6.152], [5.472, 7.952, 9.751], [2.514, 9.02, 5.593], [9.442, 9.755, 8.278], [0.414, 1.85, 9.406], [4.476, 9.098, 7.496], [3.32, 8.348, 11.164], [7.927, 3.803, 6.53], [1.897, 10.09, 12.388], [8.487, 1.21, 6.727], [0.278, 4.78, 10.306], [1.566, 1.048, 10.214], [0.017, 8.71, 8.902], [9.493, 3.397, 14.211], [3.513, 2.834, 5.936], [1.597, 1.073, 11.842], [9.09, 1.521, 11.624], [0.571, 7.324, 5.492], [4.574, 1.642, 6.309], [4.758, 7.742, 8.33], [4.378, 2.438, 11.833], [9.429, 1.574, 10.042], [6.067, 0.402, 9.989], [5.414, 1.31, 12.373], [0.358, 5.767, 5.931], [0.806, 3.371, 9.754], [0.83, 9.034, 10.249], [5.62, 6.753, 7.393], [9.351, 6.058, 8.456], [0.234, 5.005, 11.906], [9.294, 4.979, 9.658], [4.083, 9.208, 5.915], [3.833, 5.157, 10.27], [1.161, 6.015, 12.788], [9.804, 0.37, 7.149], [9.587, 7.442, 9.227], [4.896, 7.964, 5.191], [0.142, 5.61, 7.551], [4.504, 1.344, 7.914], [7.93, 0.413, 11.904], [1.411, 5.835, 9.795], [0.369, 1.413, 7.854], [4.37, 0.25, 5.492], [4.08, 5.344, 11.854], [9.456, 5.36, 5.195], [1.058, 7.558, 12.357], [3.315, 7.041, 8.497], [1.784, 8.727, 11.52], [6.332, 0.2, 11.588], [8.207, 6.273, 7.342], [3.06, 4.377, 6.25], [7.349, 2.369, 6.939], [6.519, 7.696, 19.296], [9.918, 5.147, 24.753], [6.421, 7.954, 24.808], [8.348, 10.003, 20.72], [1.171, 9.105, 24.377], [9.92, 10.397, 24.754], [8.168, 3.855, 24.382], [1.273, 1.067, 18.72], [1.17, 7.636, 22.987], [1.168, 5.111, 22.795], [2.918, 5.148, 24.748], [3.982, 6.923, 16.548], [8.437, 3.242, 19.939], [2.92, 1.272, 23.278], [5.378, 9.406, 18.857], [8.172, 9.104, 24.382], [6.416, 2.705, 24.809], [6.419, 1.268, 23.284], [1.169, 3.856, 24.377], [8.167, 2.384, 22.995], [3.13, 3.36, 17.866], [2.92, 6.522, 23.279], [7.998, 5.009, 20.624], [4.678, 10.361, 22.796], [6.372, 1.222, 21.039], [2.92, 7.958, 24.804], [4.675, 5.112, 22.797], [4.67, 3.855, 24.379], [6.041, 4.067, 19.854], [2.86, 6.316, 21.247], [1.445, 10.338, 17.112], [8.17, 7.634, 22.993], [1.143, 6.355, 19.2], [9.961, 8.644, 20.876], [8.169, 5.108, 22.798], [2.632, 7.32, 18.027], [4.966, 10.458, 17.203], [2.699, 2.19, 19.662], [4.672, 7.636, 22.99], [9.917, 1.269, 23.281], [3.105, 0.919, 21.132], [3.151, 3.912, 20.572], [6.239, 1.436, 17.263], [6.403, 6.35, 21.067], [8.169, 10.359, 22.799], [6.646, 2.208, 19.078], [6.419, 5.146, 24.756], [9.779, 1.0, 21.109], [6.515, 9.036, 20.96], [0.529, 9.666, 15.413], [1.168, 10.361, 22.795], [9.878, 1.89, 19.319], [9.923, 7.957, 24.805], [4.931, 10.429, 20.663], [4.673, 9.105, 24.379], [1.167, 2.384, 22.987], [1.31, 5.067, 20.728], [4.573, 1.352, 19.124], [8.104, 0.796, 19.192], [9.901, 5.936, 21.056], [6.421, 6.519, 23.282], [4.67, 2.386, 22.989], [9.919, 6.52, 23.28], [6.42, 10.395, 24.758], [2.921, 10.398, 24.747], [8.279, 6.322, 19.163], [2.918, 2.708, 24.803], [4.374, 6.762, 19.194], [4.586, 5.34, 20.626], [1.172, 2.006, 16.054], [9.92, 2.707, 24.806], [8.314, 8.716, 19.028], [9.542, 10.1, 15.718], [9.862, 0.371, 17.104], [9.24, 0.905, 14.865], [6.977, 4.482, 16.526], [4.644, 3.434, 15.339], [6.204, 4.557, 15.022], [5.38, 7.434, 16.173], [1.032, 5.318, 15.665], [8.16, 3.542, 13.479], [10.45, 4.479, 16.299], [7.052, 2.808, 14.248], [8.51, 9.072, 15.7], [2.707, 5.566, 12.677], [3.328, 0.915, 16.39], [0.644, 8.588, 18.226], [1.478, 6.448, 16.553], [9.856, 2.463, 15.939], [9.041, 2.718, 17.519], [0.579, 5.925, 14.302], [3.054, 9.242, 17.694], [2.205, 4.376, 15.289], [0.794, 3.276, 19.927], [5.313, 8.945, 15.843], [6.372, 7.251, 17.315], [7.626, 4.978, 13.496], [3.079, 2.848, 16.169], [9.934, 7.603, 19.396], [5.781, 6.513, 14.982]]}, "structure_after_r2SCAN": {"cell_angstrom": [10.5, 10.5, 30.0], "elements": "Si Si Si O O O O O Si O O O O O O O O O Si O Si O O O Si O O O O O Si O Si O O Si Si O Si Si Si O O O Si O O O Si O O Si O Si Si O O O O O O O O Si O O O Si Si O Si Si Hf O O Hf Hf O Hf O O O O O O Hf O Hf O Hf Hf O O Hf Hf O O O O Hf O O Hf O O O O Hf Hf Hf O Hf O O O O O Hf O O O O O Hf O Hf Hf O Hf O O O Hf O Hf O O O O O Hf O O O P O O O O Nb P P P O O O O O O O Nb O O O O O O O O Nb Nb O", "tags": "1010001100100101101101001010101101011000111101100110110100011001010110001221222122211212222212121222111211211122111121211121212211112222212111211111111111111111111111111111", "positions_angstrom": [[4.941, 8.018, 11.273], [5.356, 6.507, 5.81], [5.499, 1.651, 9.147], [4.18, 5.397, 5.649], [1.628, 4.806, 5.578], [1.114, 8.47, 7.744], [4.617, 2.481, 10.221], [4.767, 3.895, 12.396], [8.049, 5.33, 6.022], [6.78, 2.412, 8.475], [0.099, 1.35, 12.341], [6.089, 2.103, 5.958], [2.906, 4.525, 7.873], [2.851, 2.025, 12.25], [0.042, 10.028, 5.946], [8.482, 2.917, 12.132], [5.114, 6.589, 12.036], [6.75, 5.894, 5.217], [2.863, 5.606, 9.078], [5.807, 9.19, 11.981], [1.043, 8.726, 6.152], [5.484, 7.936, 9.743], [2.514, 9.02, 5.593], [9.442, 9.755, 8.278], [0.422, 1.841, 9.413], [4.476, 9.098, 7.496], [3.336, 8.275, 11.157], [7.927, 3.803, 6.53], [1.948, 10.036, 12.37], [8.487, 1.21, 6.727], [0.299, 4.775, 10.332], [1.571, 1.017, 10.201], [0.017, 8.71, 8.902], [9.606, 3.204, 14.322], [3.513, 2.834, 5.936], [1.627, 1.017, 11.831], [9.123, 1.472, 11.642], [0.571, 7.324, 5.492], [4.574, 1.642, 6.309], [4.758, 7.742, 8.33], [4.399, 2.4, 11.83], [9.443, 1.562, 10.056], [6.086, 0.382, 9.978], [5.435, 1.272, 12.365], [0.358, 5.767, 5.931], [0.811, 3.361, 9.766], [0.834, 8.978, 10.266], [5.62, 6.753, 7.393], [9.351, 6.058, 8.456], [0.285, 4.977, 11.938], [9.318, 4.993, 9.676], [4.083, 9.208, 5.915], [3.866, 5.142, 10.259], [1.237, 5.952, 12.841], [9.804, 0.37, 7.149], [9.576, 7.449, 9.209], [4.896, 7.964, 5.191], [0.142, 5.61, 7.551], [4.504, 1.344, 7.914], [7.947, 0.376, 11.894], [1.427, 5.826, 9.805], [0.369, 1.413, 7.854], [4.37, 0.25, 5.492], [4.139, 5.302, 11.847], [9.456, 5.36, 5.195], [1.108, 7.499, 12.409], [3.315, 7.041, 8.497], [1.804, 8.66, 11.53], [6.35, 0.167, 11.579], [8.207, 6.273, 7.342], [3.06, 4.377, 6.25], [7.349, 2.369, 6.939], [6.718, 7.461, 19.453], [10.123, 4.878, 24.923], [6.626, 7.684, 24.978], [8.524, 9.772, 20.884], [1.376, 8.836, 24.547], [10.125, 10.128, 24.924], [8.373, 3.585, 24.552], [1.491, 0.836, 18.896], [1.375, 7.366, 23.157], [1.373, 4.841, 22.965], [3.123, 4.878, 24.919], [4.162, 6.699, 16.727], [8.633, 2.986, 20.146], [3.125, 1.002, 23.449], [5.597, 9.185, 19.01], [8.376, 8.835, 24.552], [6.621, 2.435, 24.979], [6.624, 0.999, 23.454], [1.374, 3.586, 24.547], [8.372, 2.114, 23.165], [3.322, 3.143, 18.021], [3.125, 6.252, 23.449], [8.203, 4.768, 20.791], [4.883, 10.091, 22.966], [6.572, 0.946, 21.206], [3.125, 7.688, 24.974], [4.88, 4.842, 22.967], [4.875, 3.585, 24.549], [6.245, 3.835, 20.018], [3.06, 6.076, 21.414], [1.636, 10.117, 17.302], [8.375, 7.365, 23.163], [1.348, 6.102, 19.349], [10.142, 8.392, 21.058], [8.374, 4.838, 22.969], [2.819, 7.099, 18.191], [5.151, 10.273, 17.388], [2.907, 1.956, 19.836], [4.877, 7.366, 23.161], [10.122, 0.999, 23.452], [3.31, 0.689, 21.305], [3.361, 3.68, 20.732], [6.427, 1.247, 17.44], [6.608, 6.1, 21.234], [8.374, 10.089, 22.969], [6.843, 1.977, 19.275], [6.624, 4.876, 24.926], [9.985, 0.738, 21.254], [6.694, 8.775, 21.127], [0.628, 9.502, 15.638], [1.373, 10.091, 22.965], [10.076, 1.648, 19.474], [10.128, 7.687, 24.975], [5.114, 10.166, 20.83], [4.878, 8.836, 24.55], [1.372, 2.114, 23.158], [1.517, 4.822, 20.893], [4.754, 1.088, 19.283], [8.294, 0.564, 19.348], [10.107, 5.7, 21.217], [6.626, 6.249, 23.453], [4.875, 2.116, 23.16], [10.124, 6.25, 23.451], [6.625, 10.126, 24.928], [3.126, 10.128, 24.918], [8.482, 6.076, 19.325], [3.122, 2.438, 24.973], [4.566, 6.542, 19.369], [4.788, 5.11, 20.795], [1.342, 1.889, 16.195], [10.125, 2.437, 24.976], [8.509, 8.482, 19.207], [9.665, 9.98, 15.988], [10.067, 0.261, 17.346], [9.361, 0.763, 15.111], [7.116, 4.27, 16.663], [4.784, 3.237, 15.439], [6.331, 4.381, 15.166], [5.552, 7.233, 16.343], [1.217, 5.192, 15.76], [8.282, 3.417, 13.601], [10.603, 4.362, 16.358], [7.152, 2.655, 14.304], [8.611, 8.976, 16.032], [2.775, 5.507, 12.679], [3.484, 0.711, 16.561], [0.832, 8.37, 18.426], [1.619, 6.333, 16.66], [10.023, 2.355, 16.114], [9.236, 2.61, 17.704], [0.768, 5.798, 14.385], [3.241, 9.021, 17.894], [2.4, 4.254, 15.452], [1.0, 3.029, 20.102], [5.469, 8.741, 16.03], [6.556, 7.026, 17.469], [7.778, 4.857, 13.678], [3.236, 2.65, 16.318], [10.128, 7.357, 19.581], [5.93, 6.342, 15.124]]}, "run_times": ["melt and quench of 2 cells with the learned potential PET-MAD, 64 runs (172 atoms): 2,159 to 6,848 s each on 4 vCPUs (AMD EPYC, Intel Xeon).", "r²SCAN relaxation, 127 runs (172 atoms): 137 to 785 s each on 16 vCPUs (AMD EPYC, Intel Xeon).", "HSE06 single point, 4 runs (172 atoms): 536 to 922 s each on 16 vCPUs (AMD EPYC, Intel Xeon)."]}